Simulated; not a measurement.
{"material": "Pnnm FeAs₂(010) on Cmcm CsCuO(110)", "family": "junctions of semiconductors and insulators", "design": {"substrate": "CsCuO", "film": "FeAs2", "fit": 1}, "method": "One abrupt interface between two stoichiometric slabs in vacuum, at 0 K, with the film strained to the substrate. Indices are on the axes of each space group's standard setting. Each crystal was relaxed beforehand in r²SCAN+rVV10 in VASP. The learned potential PET-MAD ranked its faces and endings, and with D3 chose the arrangement, and but for magnetic metals and some other magnets set the film's thinning and inner displacements and each slab's far face, which DFT holds as they are. r²SCAN+rVV10 in our DFT code (PAW, 480 eV, dipole correction) relaxed up to 6 Å on each side of the interface, and the same atoms of each slab alone, for up to three pairs of endings. The values are those of the pair with the highest work of separation less the cost of its two cuts, which is the potential's less what the bare slabs gain in DFT. Band edges are those of the unstrained bulk crystals in HSE06, plus any spin–orbit shift from r²SCAN in VASP, lined up by the atoms' potentials in each slab's middle, and followed to the interface along any field there.", "check_against_measurements": {"summary": "The valence offsets were compared with published measurements on 103 pairs, whatever face was measured, and the conduction offsets on 40, many of them derived from measured gaps. They were 0.91 and 0.93 eV off (root mean square). Half of the valence offsets were within 0.38 eV, but 19 missed by over 1 eV, and the worst by 3.9 eV. Sorted afterwards, those with a face that is said to be made neutral by a partly filled plane, or with a warning of a field, did no better than predicting no change, and those with a gap of over 6 eV were about 1.2 eV off. The work and the dipole are unchecked. About a fifth of the library was added after this comparison: most of its magnets, ordered alloys and semimetals, every crystal of over 24 atoms, and those with Pr, Nd or a noble gas.", "properties": {"valence offset": {"bar": "missed, with a mean error in a change of 0.92 eV, against a bar of 0.35 and 1.76 for predicting no change", "least_change_taken_as_resolved": "0.95 eV"}, "conduction offset": {"bar": "missed, with a mean error in a change of 0.70 eV, against a bar of 0.35 and 1.42 for predicting no change", "least_change_taken_as_resolved": "0.95 eV"}}}, "warnings": ["FeAs₂ is taken to have no magnetic order, and so has no spin here, whether or not r²SCAN would give it a moment.", "Nothing tests how far the two crystals would react in time, or whether this interface could be grown. Other faces, endings or oxygen contents can give very different values."], "caution": "Some of these results are doubtful; see the notes after them.", "substrate": {"formula": "CsCuO", "space_group": "Cmcm", "lattice_lengths_A": [6.007, 10.218, 4.916], "face": "(110)", "cells_in_the_ending": 1, "outer_planes_before_relaxing": "Cs, O at 1.0 Å, Cu₂ at 1.7 Å, O at 2.3 Å", "on_the_relaxed_bare_face": "each element's outermost atom lies at a depth of 0.0 Å for Cs, 1.0 Å for O and 1.6 Å for Cu", "hse06_gap_eV": 2.19, "r2scan_rvv10_gap_without_spin_orbit_coupling_eV": 1.18, "spin_orbit_coupling_included": true, "bare_ionisation_energy_eV": 2.44, "bare_electron_affinity_eV": 0.25}, "film": {"formula": "FeAs2", "space_group": "Pnnm", "lattice_lengths_A": [5.241, 5.952, 2.864], "face": "(010)", "cells_in_the_ending": 1, "outer_planes_before_relaxing": "As, Fe at 0.8 Å, As at 1.6 Å, As at 3.0 Å", "on_the_relaxed_bare_face": "each element's outermost atom lies at a depth of 0.0 Å for As and 1.0 Å for Fe", "note": "The lattice lengths are the unstrained crystal's, and the bare levels the strained film's.", "hse06_gap_eV": 1.32, "r2scan_rvv10_gap_without_spin_orbit_coupling_eV": 0.52, "spin_orbit_coupling_included": true, "bare_ionisation_energy_eV": 5.94, "bare_electron_affinity_eV": 4.62}, "fit": "4 cells of FeAs₂(010) on 2 of CsCuO(110), with [101] along [1-10], in 58.3 Å² and 156 atoms; the film is strained by +1.0% and −3.9% in the plane and +0.9% along its normal", "values": {"valence_offset_eV": -0.44, "conduction_offset_eV": -1.31, "work_of_separation_J_per_m2": 0.38, "shortest_distance_across_A": 3.59, "interface_dipole_eV": 3.06, "alignment": "staggered (type II), with the lower conduction edge in FeAs₂ and the higher valence edge in CsCuO"}, "standard_errors": {"valence_offset_eV": 0.2, "conduction_offset_eV": 0.2, "interface_dipole_eV": 0.2}, "definitions": {"valence_offset_eV": "The film's valence edge less the substrate's.", "conduction_offset_eV": "The film's conduction edge less the substrate's.", "work_of_separation_J_per_m2": "The energy to part the interface into two relaxed slabs, with the film still strained.", "shortest_distance_across_A": "The shortest distance between an atom of the substrate and one of the film.", "interface_dipole_eV": "How far joining raises the film's levels against the substrate's, from where a common vacuum level puts them.", "standard_errors": "Rough allowances for tied endings, a field in a slab, charge in r²SCAN's bands or a semimetal's gap on the k-mesh. They aren't statistical, and leave out the method's own error."}, "search": ["the learned potential PET-MAD, with D3's dispersion, relaxed 32 placings, and has a work of separation of 0.48 J/m² for this one", "CsCuO ends, before relaxing and in one cell of its face, in Cs, O at 1.0 Å, Cu₂ at 1.7 Å, O at 2.3 Å", "FeAs₂ ends, before relaxing and in one cell of its face, in As, Fe at 0.8 Å, As at 1.6 Å, As at 3.0 Å"], "other_endings": [], "bonding": "shortest distance across 3.59 Å (As–Cs, the film's atom first); contacts within 1.17 times their covalent radii and 0.7 Å of both atoms' shortest: As–Cs 6.9 per nm² at 3.59–3.90 Å, Fe–Cs 3.4 per nm² at 4.36–4.39 Å", "structure": {"cell_A": [[0.0, 5.926, 0.0], [-9.832, 0.0, 0.0], [0.0, 0.0, 64.0]], "symbols": "Cs O Cu Cu O Cs Cs O Cu Cu O Cs Cs O Cu Cu O Cs Cs O Cu Cu O Cs Cs O Cu Cu O Cs Cs O Cu Cu O Cs Cs O Cu Cu O Cs Cs O Cu Cu O Cs Cs O Cu Cu O Cs Cs O Cu Cu O Cs As Fe As As Fe As As Fe As As Fe As As Fe As As Fe As As Fe As As Fe As As Fe As As Fe As As Fe As As Fe As As Fe As As Fe As As Fe As As Fe As As Fe As As Fe As As Fe As As Fe As As Fe As As Fe As As Fe As As Fe As As Fe As As Fe As As Fe As As Fe As As Fe As As Fe As As Fe As As Fe As", "substrate_atoms": 60, "positions_from_the_learned_potential_A": [[-3.68, 3.44, 7.0], [-1.24, 5.01, 8.0], [-4.93, 0.28, 8.6], [-2.46, 0.28, 8.6], [-3.7, 1.48, 9.22], [-1.23, 3.07, 10.28], [-3.69, 0.39, 12.14], [-1.23, 2.05, 13.12], [-4.92, 3.21, 13.8], [-2.46, 3.21, 13.8], [-3.69, 4.36, 14.48], [-1.23, 0.1, 15.45], [-3.69, 3.27, 17.32], [-1.23, 4.93, 18.29], [-4.92, 0.16, 18.98], [-2.46, 0.16, 18.98], [-3.69, 1.32, 19.66], [-1.23, 2.98, 20.63], [-3.69, 0.22, 22.5], [-1.23, 1.88, 23.47], [-4.92, 3.04, 24.15], [-2.46, 3.04, 24.15], [-3.69, 4.2, 24.83], [-1.23, 5.86, 25.81], [-3.64, 3.27, 27.76], [-1.24, 4.86, 28.79], [-4.92, 0.15, 29.27], [-2.46, 0.14, 29.36], [-3.7, 1.32, 29.89], [-1.27, 2.94, 31.34], [-8.6, 3.44, 7.0], [-6.16, 5.01, 8.0], [-0.01, 0.28, 8.6], [-7.38, 0.28, 8.6], [-8.61, 1.48, 9.22], [-6.15, 3.07, 10.28], [-8.6, 0.39, 12.14], [-6.15, 2.05, 13.12], [0.0, 3.21, 13.8], [-7.37, 3.21, 13.8], [-8.6, 4.36, 14.48], [-6.15, 0.1, 15.45], [-8.6, 3.27, 17.32], [-6.15, 4.93, 18.29], [0.0, 0.16, 18.98], [-7.37, 0.16, 18.98], [-8.6, 1.32, 19.66], [-6.15, 2.98, 20.63], [-8.6, 0.22, 22.5], [-6.15, 1.88, 23.47], [0.0, 3.04, 24.15], [-7.37, 3.04, 24.15], [-8.6, 4.2, 24.83], [-6.15, 5.86, 25.81], [-8.65, 3.28, 27.75], [-6.15, 4.91, 28.63], [-0.01, 0.14, 29.36], [-7.38, 0.16, 29.27], [-8.6, 1.33, 29.87], [-6.12, 2.9, 30.94], [-7.29, 5.16, 57.0], [-9.32, 5.79, 55.98], [-8.93, 2.07, 55.27], [-8.95, 5.04, 53.9], [-9.37, 2.88, 53.09], [-9.8, 0.72, 52.26], [-7.34, 5.15, 50.95], [-9.37, 5.84, 50.12], [-8.95, 2.09, 49.28], [-8.95, 5.05, 47.95], [-9.37, 2.88, 47.11], [-9.8, 0.71, 46.28], [-7.34, 5.15, 44.95], [-9.37, 5.84, 44.11], [-8.95, 2.09, 43.27], [-8.95, 5.05, 41.95], [-9.37, 2.88, 41.11], [-9.8, 0.71, 40.27], [-7.34, 5.16, 38.96], [-9.37, 5.84, 38.13], [-8.95, 2.08, 37.33], [-8.93, 5.03, 35.95], [-9.33, 2.82, 35.25], [-9.76, 0.72, 34.2], [-9.75, 3.68, 57.0], [-1.95, 4.31, 55.98], [-1.55, 0.59, 55.27], [-1.57, 3.56, 53.9], [-1.99, 1.39, 53.09], [-2.42, 5.17, 52.26], [-9.8, 3.67, 50.95], [-2.0, 4.36, 50.12], [-1.58, 0.61, 49.28], [-1.58, 3.57, 47.95], [-2.0, 1.4, 47.11], [-2.42, 5.15, 46.28], [-9.8, 3.67, 44.95], [-2.0, 4.36, 44.11], [-1.58, 0.61, 43.27], [-1.58, 3.57, 41.95], [-2.0, 1.4, 41.11], [-2.42, 5.15, 40.27], [-9.8, 3.68, 38.96], [-2.0, 4.36, 38.13], [-1.57, 0.6, 37.32], [-1.56, 3.56, 35.95], [-1.95, 1.34, 35.24], [-2.38, 5.18, 34.2], [-2.38, 2.2, 57.0], [-4.41, 2.83, 55.98], [-4.01, 5.03, 55.27], [-4.03, 2.08, 53.9], [-4.45, 5.84, 53.09], [-4.88, 3.69, 52.26], [-2.42, 2.19, 50.95], [-4.46, 2.88, 50.12], [-4.04, 5.05, 49.28], [-4.03, 2.09, 47.95], [-4.46, 5.84, 47.11], [-4.88, 3.67, 46.28], [-2.42, 2.19, 44.95], [-4.46, 2.88, 44.11], [-4.04, 5.05, 43.27], [-4.03, 2.09, 41.95], [-4.46, 5.84, 41.11], [-4.88, 3.67, 40.27], [-2.42, 2.2, 38.96], [-4.45, 2.88, 38.13], [-4.03, 5.05, 37.32], [-4.01, 2.07, 35.95], [-4.41, 5.8, 35.24], [-4.82, 3.7, 34.22], [-4.84, 0.72, 57.0], [-6.87, 1.34, 55.98], [-6.47, 3.55, 55.27], [-6.49, 0.6, 53.9], [-6.91, 4.36, 53.09], [-7.34, 2.2, 52.26], [-4.88, 0.71, 50.95], [-6.91, 1.4, 50.12], [-6.49, 3.57, 49.28], [-6.49, 0.61, 47.95], [-6.91, 4.36, 47.11], [-7.34, 2.19, 46.28], [-4.88, 0.71, 44.95], [-6.91, 1.4, 44.11], [-6.49, 3.57, 43.27], [-6.49, 0.61, 41.95], [-6.91, 4.36, 41.11], [-7.34, 2.19, 40.27], [-4.88, 0.72, 38.97], [-6.91, 1.39, 38.13], [-6.49, 3.56, 37.32], [-6.47, 0.59, 35.96], [-6.86, 4.3, 35.24], [-7.31, 2.2, 34.24]], "relaxed_positions_A": [[-3.68, 3.44, 7.0], [-1.24, 5.01, 8.0], [-4.93, 0.28, 8.6], [-2.46, 0.28, 8.6], [-3.7, 1.48, 9.22], [-1.23, 3.07, 10.28], [-3.69, 0.39, 12.14], [-1.23, 2.05, 13.12], [-4.92, 3.21, 13.8], [-2.46, 3.21, 13.8], [-3.69, 4.36, 14.48], [-1.23, 0.1, 15.45], [-3.69, 3.27, 17.32], [-1.23, 4.93, 18.29], [-4.92, 0.16, 18.98], [-2.46, 0.16, 18.98], [-3.69, 1.32, 19.66], [-1.23, 2.98, 20.63], [-3.69, 0.22, 22.5], [-1.23, 1.88, 23.47], [-4.92, 3.04, 24.15], [-2.46, 3.04, 24.15], [-3.69, 4.2, 24.83], [-1.23, 5.86, 25.81], [-3.64, 3.25, 27.72], [-1.23, 4.83, 28.79], [-4.91, 0.13, 29.29], [-2.46, 0.11, 29.36], [-3.69, 1.31, 29.88], [-1.26, 2.89, 31.25], [-8.6, 3.44, 7.0], [-6.16, 5.01, 8.0], [-0.01, 0.28, 8.6], [-7.38, 0.28, 8.6], [-8.61, 1.48, 9.22], [-6.15, 3.07, 10.28], [-8.6, 0.39, 12.14], [-6.15, 2.05, 13.12], [0.0, 3.21, 13.8], [-7.37, 3.21, 13.8], [-8.6, 4.36, 14.48], [-6.15, 0.1, 15.45], [-8.6, 3.27, 17.32], [-6.15, 4.93, 18.29], [0.0, 0.16, 18.98], [-7.37, 0.16, 18.98], [-8.6, 1.32, 19.66], [-6.15, 2.98, 20.63], [-8.6, 0.22, 22.5], [-6.15, 1.88, 23.47], [0.0, 3.04, 24.15], [-7.37, 3.04, 24.15], [-8.6, 4.2, 24.83], [-6.15, 5.86, 25.81], [-8.65, 3.26, 27.72], [-6.14, 4.9, 28.65], [-0.0, 0.12, 29.35], [-7.38, 0.14, 29.27], [-8.6, 1.32, 29.85], [-6.12, 2.91, 30.92], [-7.28, 5.16, 57.04], [-9.31, 5.78, 56.02], [-8.91, 2.06, 55.31], [-8.93, 5.03, 53.95], [-9.35, 2.87, 53.13], [-9.78, 0.72, 52.3], [-7.32, 5.14, 50.99], [-9.36, 5.84, 50.16], [-8.94, 2.08, 49.32], [-8.94, 5.04, 47.99], [-9.36, 2.87, 47.15], [-9.78, 0.7, 46.32], [-7.32, 5.14, 44.99], [-9.36, 5.84, 44.15], [-8.94, 2.08, 43.31], [-8.94, 5.04, 41.99], [-9.36, 2.87, 41.15], [-9.78, 0.7, 40.31], [-7.33, 5.16, 38.99], [-9.36, 5.83, 38.14], [-8.95, 2.07, 37.34], [-8.94, 5.04, 35.95], [-9.34, 2.82, 35.26], [-9.77, 0.73, 34.19], [-9.74, 3.67, 57.04], [-1.94, 4.3, 56.02], [-1.54, 0.58, 55.31], [-1.56, 3.55, 53.95], [-1.98, 1.39, 53.13], [-2.41, 5.16, 52.3], [-9.78, 3.66, 50.99], [-1.99, 4.36, 50.16], [-1.57, 0.6, 49.32], [-1.56, 3.56, 47.99], [-1.99, 1.39, 47.15], [-2.41, 5.14, 46.32], [-9.78, 3.66, 44.99], [-1.99, 4.36, 44.15], [-1.57, 0.6, 43.31], [-1.56, 3.56, 41.99], [-1.99, 1.39, 41.15], [-2.41, 5.14, 40.31], [-9.79, 3.68, 38.99], [-1.99, 4.36, 38.14], [-1.57, 0.59, 37.34], [-1.57, 3.56, 35.94], [-1.96, 1.34, 35.26], [-2.4, 5.19, 34.19], [-2.36, 2.19, 57.04], [-4.39, 2.82, 56.02], [-4.0, 5.03, 55.31], [-4.02, 2.07, 53.95], [-4.44, 5.83, 53.13], [-4.87, 3.68, 52.3], [-2.41, 2.18, 50.99], [-4.44, 2.87, 50.16], [-4.02, 5.04, 49.32], [-4.02, 2.08, 47.99], [-4.44, 5.84, 47.15], [-4.87, 3.66, 46.32], [-2.41, 2.18, 44.99], [-4.44, 2.87, 44.15], [-4.02, 5.04, 43.31], [-4.02, 2.08, 41.99], [-4.44, 5.84, 41.15], [-4.87, 3.66, 40.31], [-2.41, 2.2, 38.99], [-4.45, 2.87, 38.15], [-4.03, 5.04, 37.34], [-4.02, 2.08, 35.96], [-4.42, 5.79, 35.26], [-4.83, 3.7, 34.23], [-4.82, 0.71, 57.04], [-6.85, 1.34, 56.02], [-6.46, 3.54, 55.31], [-6.48, 0.59, 53.95], [-6.9, 4.35, 53.13], [-7.32, 2.2, 52.3], [-4.87, 0.7, 50.99], [-6.9, 1.39, 50.16], [-6.48, 3.56, 49.32], [-6.48, 0.6, 47.99], [-6.9, 4.35, 47.15], [-7.33, 2.18, 46.32], [-4.87, 0.7, 44.99], [-6.9, 1.39, 44.15], [-6.48, 3.56, 43.31], [-6.48, 0.6, 41.99], [-6.9, 4.35, 41.15], [-7.33, 2.18, 40.31], [-4.87, 0.72, 38.99], [-6.91, 1.39, 38.15], [-6.49, 3.55, 37.34], [-6.48, 0.59, 35.96], [-6.87, 4.3, 35.26], [-7.32, 2.2, 34.23]], "largest_force_eV_per_A": 0.022}, "notes_on_the_results": {"warnings": ["The slab of CsCuO carries a field, by which its levels are put 0.18 eV higher at the interface than in its middle. The values are less sure for that.", "In r²SCAN's narrower gaps the two crystals' bands overlap, so charge that passes between them may make the offsets too small.", "The calculated cell of CsCuO differs in shape from its measured one by over 5%, so the fit and the strains may not be the real crystal's."]}, "run_times": ["structure search with the learned potential PET-MAD and D3 (156 atoms): 154 s on 16 vCPUs (Intel Xeon).", "r²SCAN+rVV10 potentials and edges of a bulk crystal in our DFT code, 2 runs (6 atoms): 5 to 11 s each on 16 vCPUs (AMD EPYC).", "HSE06 band edges of a bulk crystal in our DFT code, 2 runs (6 atoms): 8 s each on 16 vCPUs (AMD EPYC).", "r²SCAN+rVV10 relaxation of a slab in our DFT code, 3 runs (60 to 156 atoms): 105 to 2,832 s each on 16 vCPUs (Intel Xeon).", "r²SCAN+rVV10 single point of a slab in our DFT code, 3 runs (60 to 156 atoms): 50 to 1,469 s each on 16 vCPUs (Intel Xeon)."]}